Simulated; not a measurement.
{"formula": "Sr6MgW4O18", "space_group": "P1", "property": "effective masses", "method": {"name": "r²SCAN+U without spin–orbit coupling or phonons, as the bare bands' conductivity masses, averaged over each edge's carriers at 300 K", "program": "The DFT code and BoltzTraP2 26.3.1"}, "notes": ["A carrier's mass is the harmonic mean over directions.", "The distance to the next band is the least at one k-point, among the states within 0.1 eV of the edge.", "A density-of-states mass gives the effective density of states at 300 K, and can lie under the conductivity mass where a band isn't parabolic.", "Spin–orbit coupling on its heavy atoms can change the masses markedly.", "Values are capped at 50 mₑ. A heavier mass is only rough, and the interpolation's noise can make it far too light.", "Coordinates of k are in the reciprocal axes of the conventional cell.", "The remaining notes are on the crystal's structure and ground state.", "A U works against bonds between atoms of Mo or W, and favours moments in their place. There are such bonds in this crystal, whose energy above the hull may therefore be much too high, unless the competing phases have them too.", "In our tests on oxides, the gap in r²SCAN with a U missed measured ones by 0.5 eV on average, and was about as often too wide as too narrow.", "With spin–orbit coupling a gap in r²SCAN+U is usually too narrow, so it needn't be nearer the real one than the gap without."], "caution": "Some of these results are doubtful; see the notes after them.", "values": {"electron_mass_mₑ": 23, "electron_masses_by_direction_mₑ": {"at 4° from b": 14, "at 7° from a": 21, "at 4° from the normal to the ab plane": "over 50"}, "electron_density_of_states_mass_mₑ": 12, "effective_density_of_conduction_states_at_300_K_per_cm3": 1.1e+21, "conduction_bottom_at": "zone-boundary point k = (0, 0.5, 0)", "distance_to_the_next_conduction_band_eV": 0.02, "hole_mass_mₑ": 41, "hole_masses_by_direction_mₑ": {"at 2° from b": 18, "at 6° from the normal to the ab plane": "over 50", "at 8° from a": "over 50"}, "hole_density_of_states_mass_mₑ": 17, "effective_density_of_valence_states_at_300_K_per_cm3": 1.8e+21, "valence_top_at": "zone-boundary point k = (0.5, 0, 0.5)", "distance_to_the_next_valence_band_eV": 1.97}, "structure": {"cell": {"a": 6.977, "b": 6.936, "c": 8.884, "alpha": 78.72, "beta": 80.02, "gamma": 86.72}, "sites": [["Sr", "1a", 0, 0, 0], ["Sr", "1a", 0.0637, 0.8997, 0.4338], ["Sr", "1a", 0.2715, 0.4899, 0.2417], ["Sr", "1a", 0.4422, 0.1686, 0.6821], ["Sr", "1a", 0.5749, 0.6673, 0.5469], ["Sr", "1a", 0.6758, 0.4129, 0.9401], ["Mg", "1a", 0.7871, 0.553, 0.2281], ["W", "1a", 0.1397, 0.6142, 0.8136], ["W", "1a", 0.5127, 0.9273, 0.1339], ["W", "1a", 0.6306, 0.1252, 0.3152], ["W", "1a", 0.9932, 0.4019, 0.5971], ["O", "1a", 0.0196, 0.6027, 0.0147], ["O", "1a", 0.0611, 0.3166, 0.808], ["O", "1a", 0.1238, 0.2088, 0.5154], ["O", "1a", 0.2197, 0.5712, 0.5735], ["O", "1a", 0.2153, 0.8664, 0.7653], ["O", "1a", 0.2429, 0.8728, 0.1545], ["O", "1a", 0.3804, 0.4973, 0.823], ["O", "1a", 0.6301, 1.0399, 0.9394], ["O", "1a", 0.438, 0.2163, 0.1594], ["O", "1a", 0.4232, 0.922, 0.3783], ["O", "1a", 0.5486, 0.3649, 0.3948], ["O", "1a", 0.5684, 0.6496, 0.1118], ["O", "1a", 0.7607, 0.8628, 0.2313], ["O", "1a", 0.7035, 0.0063, 0.5095], ["O", "1a", 0.7418, 0.3422, 0.6678], ["O", "1a", 0.8421, 0.2534, 0.1813], ["O", "1a", 0.9363, 0.557, 0.4088], ["O", "1a", 0.9056, 0.6513, 0.7209]], "relaxed_in": "r²SCAN+U (U = 3 eV on W)", "starting_structure": "a calculated one from the Materials Project"}, "ground_state": {"method": "r²SCAN+U", "program": "dft", "energy_above_hull_meV_per_atom": 126, "magnetic_order": "none"}, "notes_on_the_results": {"notes": ["Electrons, whose edge lies at the zone-boundary point k = (0, 0.5, 0): 14.4 mₑ at 4° from b, 21.3 at 7° from a and 66 at 4° from the normal to the ab plane, with a harmonic mean of 22.9. Their density-of-states mass, with all bands and valleys, is 12.3 mₑ. At the edge's own wavevector, the next band lies 0.11 eV higher. Among the states within 0.1 eV of the edge, that vertical distance falls to about 0.02 eV.", "Holes, whose edge lies at the zone-boundary point k = (0.5, 0, 0.5): 17.5 mₑ at 2° from b, 110 at 6° from the normal to the ab plane and 170 at 8° from a, with a harmonic mean of 41.4. Their density-of-states mass, with all bands and valleys, is 17.0 mₑ. At the edge's own wavevector, the next band lies 2.13 eV lower. Among the states within 0.1 eV of the edge, that vertical distance falls to about 1.97 eV.", "The remaining notes are on the crystal's structure and ground state.", "The crystal's relaxation moved far from the starting structure.", "Started from a learned potential's guess instead, DFT relaxes the crystal into another form, with space group P1 and 14.52 Å³ per atom, which is 7 meV per atom lower.", "Another structure of this formula, one from the Materials Project in space group P1 too but with its atoms arranged differently, lies 15 meV per atom below the crystal.", "The lowest calculated mixture of competing phases rests on the fitted energy of W, with which that metal's compounds are usually off by 0.1 eV for each of its atoms, and seldom by over 0.3. Alloys and other metal-rich compounds of W are left out in r²SCAN+U, and one of them might lower the mixture."], "on_the_method": {"known_error": "We have no test on bands as narrow as its electrons' and holes', whose masses depend strongly on the functional and the U, and whose real carriers often hop as small polarons."}}, "run_times": {"this_property": ["r²SCAN+U single point with band energies, 5 runs (29 atoms, 120 k-points): from 80 s (bands at 1 k-point) to 3.2 min (bands at 320 k-points) on 16 vCPUs, summing to 10 min.", "BoltzTraP2, band interpolation and Boltzmann transport (29 atoms, 5 bands, 95 irreducible k-points): 4 s on 4 vCPUs (AMD EPYC).", "Together these used 2.8 vCPU-hours."]}}